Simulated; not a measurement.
{"property": "segregation of a dopant, solute or vacancy to a planar fault", "host": "Zr", "host_structure": "hcp", "fault": "I2 stacking fault on (0 0 0 1)", "guest": "Ru on a site of Zr", "series": ["Guests on sites of Zr at the I2 stacking fault on (0 0 0 1) in hcp Zr"], "definition": "A segregation energy is that of the cell with the guest at a site, less that with it at the reference, 11.6 Å from the fault's middle. A negative one means that the fault binds the guest.", "method": "r²SCAN, with plane waves and PAW, in a fixed periodic cell of 120 sites, in which the faults lie 26 Å apart and the guest 11.2 Å from its images. The learned potential PET-MAD, which knows no charge, relaxed 12 starts, with the guest or its neighbours pushed off each site. r²SCAN relaxed every atom, from each ideal site and from a form off it, keeping each start's symmetry. The plane waves faded out smoothly about a cutoff of 450 eV, with Gaussian smearing of 0.2 eV, and energies are taken to zero width. It was relaxed on 3×3×1 k-points, and its energy is on 6×6×2. The DFT code's search for lower electronic states ran on each final structure, on the coarser mesh, and included magnetic ones. PBEsol and RPBE repeated the main sites as single points on r²SCAN's structures, at 360 and 360 eV. The structures were scaled by 0.986 for PBEsol and 1.007 for RPBE, which brings the pure host to that functional's own volume. There is no spin–orbit coupling, and no vibration or temperature. Neighbours are listed out to 3.89 Å, or to 1.22 times the nearest one's distance if that is more. As the guest left the centre of a far site, it was also pushed that way at each site where it had stayed at the centre, and the opposite way to its move at every site, and relaxed again.", "known_errors": "No segregation energy has been checked directly. The changes that they imply in an intrinsic fault's energy missed their check against four measured alloys of Cu and Ag, with 5 to 10% of solute: all fell, as measured, but the median error was 75% (8 mJ/m²), and the three of Cu fell too far. Wider or longer cells, or denser k-meshes, moved the energies of ten substitutional solutes in nonmagnetic elemental metals by 0.005 eV (5%) on average, and at most by 0.02. Larger cells weren't tried in compounds. A search with three times the starts and no symmetry changed one of 13 cases drawn at random, none of them an interstitial, by over 0.01 eV. That was Ni in TiN, by 0.06, which can leave its site in several directions. A metal's expansion is an estimate, corrected by the finer mesh's stress and a guessed stiffness, and can differ by 0.05 Å from its relaxed structure's.", "doubts": ["Some of these results are doubtful; see the notes after them."], "segregation_energy_on_the_site_nearest_the_fault's_middle_eV": {"r2SCAN": -0.001, "PBEsol": 0.035, "RPBE": 0.001}, "agreement": "A method is within 0.01 of zero, so the sign is unsure. They span 0.036, or 292% of their mean size.", "lowest_site_near_the_fault": {"height_ang": -3.88, "segregation_energy_eV": {"r2SCAN": -0.211, "PBEsol": -0.144, "RPBE": -0.138}}, "sites": [{"height_ang": -1.29, "segregation_energy_eV": {"r2SCAN": -0.001, "PBEsol": 0.035, "RPBE": 0.001}, "r2SCAN": {"without_the_guest": {"stacking": "cubic", "neighbours_ang": "6 Zr at 3.195, 6 Zr at 3.245"}, "neighbours_ang": "2 Zr at 2.656, 2 Zr at 2.778, 1 Zr at 2.808, 2 Zr at 3.314, 1 Zr at 3.605, 1 Zr at 3.624, 2 Zr at 3.748, 2 Zr at 3.858", "move_off_the_site_ang": 0.91, "segregation_on_the_coarser_mesh_eV": -0.05}}, {"height_ang": -3.88, "segregation_energy_eV": {"r2SCAN": -0.211, "PBEsol": -0.144, "RPBE": -0.138}, "r2SCAN": {"without_the_guest": {"stacking": "hexagonal", "neighbours_ang": "6 Zr at 3.195, 6 Zr at 3.245"}, "neighbours_ang": "2 Zr at 2.675, 2 Zr at 2.788, 1 Zr at 2.983, 1 Zr at 3.224, 1 Zr at 3.230, 2 Zr at 3.329, 1 Zr at 3.643, 1 Zr at 3.722", "move_off_the_site_ang": 0.79, "segregation_on_the_coarser_mesh_eV": -0.25}}, {"height_ang": -9.04, "segregation_energy_eV": {"r2SCAN": 0.004}, "r2SCAN": {"without_the_guest": {"stacking": "hexagonal", "neighbours_ang": "6 Zr at 3.185, 6 Zr at 3.245"}, "neighbours_ang": "2 Zr at 2.635, 1 Zr at 2.907, 1 Zr at 2.917, 2 Zr at 2.989, 1 Zr at 3.306, 1 Zr at 3.313, 1 Zr at 3.542, 1 Zr at 3.610, 1 Zr at 3.865", "move_off_the_site_ang": 0.79, "segregation_on_the_coarser_mesh_eV": -0.003}}, {"height_ang": -11.62, "role": "the reference", "stands_at_eV": 0.0, "r2SCAN": {"without_the_guest": {"stacking": "hexagonal", "neighbours_ang": "6 Zr at 3.187, 6 Zr at 3.245"}, "neighbours_ang": "2 Zr at 2.634, 2 Zr at 2.948, 2 Zr at 2.956, 1 Zr at 3.306, 1 Zr at 3.311, 1 Zr at 3.572, 1 Zr at 3.583", "move_off_the_site_ang": 0.79}}], "change_in_the_fault's_energy_for_each_percent_of_those_sites_mJ_per_m2": {"about": "It's an estimate for dilute guests spread at random, with no segregation. One part sums the energies on the 4 atomic planes of Zr nearest the fault, and is uncertain by about 0.4, from the reference alone. The other is from the clean fault's energies in the DFT code under biaxial strains of ±2%, as each per cent changes the lattice by −0.143%, taken as alike along all axes.", "r2SCAN": -8.6, "its_parts": {"from_the_sites": -7.5, "from_the_lattice": -1.2}}, "relaxation_volume_at_the_reference_from_the_cell's_pressure_r2SCAN_ang3": -10.1, "clean_fault_r2SCAN": {"energy_mJ_per_m2": 286, "expansion_along_the_normal_ang": 0.04, "volume_for_each_site_ang3": 23.54}, "perfect_crystal_r2SCAN": {"space_group": "P6_3/mmc (194)", "unstrained_cell_to_which_the_indices_refer": {"a_ang": 3.245, "b_ang": 3.245, "c_ang": 5.155, "alpha": 90.0, "beta": 90.0, "gamma": 120.0}, "bulk_modulus_at_fixed_shape_and_sites_GPa": 95}, "structures_r2SCAN": {"about": "The atoms are those nearest the guest, in Å from it, with z along the fault's normal.", "cell_ang": [[9.734, -5.62, 0.0], [0.0, 11.24, 0.0], [-1.622, -0.937, 25.819]], "at_a_height_of_-1.29_ang": ["Ru 0.000 0.000 0.000", "Zr 0.953 2.468 0.235", "Zr 2.614 -0.408 0.235", "Zr 0.768 -1.402 -2.272", "Zr -0.830 1.366 -2.272", "Zr 0.781 0.451 2.659", "Zr 0.927 -3.168 0.290", "Zr -2.280 2.387 0.290", "Zr 2.422 1.399 -2.275", "Zr -2.396 -1.383 -2.341", "Zr -0.768 -2.306 2.852", "Zr -2.382 0.488 2.852", "Zr -2.255 -3.120 0.256", "Zr -3.830 -0.393 0.256", "Zr 2.552 -2.320 2.870", "Zr -0.733 3.370 2.870", "Zr 4.197 2.423 0.283", "Zr -0.778 -4.219 -2.340", "Zr -4.043 1.436 -2.340", "Zr 4.102 -1.389 -2.320", "Zr 0.848 4.247 -2.320", "Zr -0.766 -0.442 -4.866", "Zr 2.480 3.305 2.860", "Zr 4.102 0.495 2.860", "Zr -0.713 5.268 0.277", "Zr 4.206 -3.252 0.277", "Zr 2.458 -4.157 -2.297", "Zr -2.371 4.208 -2.297", "Zr -3.996 -2.307 2.854", "Zr 0.854 2.369 -4.892"], "at_the_reference": ["Ru 0.000 0.000 0.000", "Zr -2.611 -0.347 -0.007", "Zr -1.007 2.434 -0.006", "Zr -0.877 -1.326 2.482", "Zr 0.709 1.421 2.484", "Zr -0.872 -1.325 -2.492", "Zr 0.709 1.419 -2.496", "Zr 2.321 2.355 -0.007", "Zr -0.880 -3.192 -0.006", "Zr 2.248 -1.299 2.454", "Zr 2.250 -1.298 -2.467", "Zr 3.882 -0.334 -0.008", "Zr 2.228 -3.197 -0.008", "Zr -2.554 1.474 2.552", "Zr -2.555 1.475 -2.563", "Zr -4.232 2.441 -0.007", "Zr 3.950 1.490 2.588", "Zr 0.684 -4.168 2.589", "Zr 3.951 1.492 -2.598", "Zr 0.684 -4.167 -2.599", "Zr -0.933 4.272 2.572", "Zr -4.167 -1.332 2.570", "Zr -4.165 -1.330 -2.580", "Zr -0.932 4.272 -2.580", "Zr 0.702 -0.410 5.056", "Zr 0.705 -0.410 -5.075", "Zr 0.687 5.217 -0.007", "Zr -4.175 -3.206 -0.006", "Zr -2.540 -4.125 2.566", "Zr 2.302 4.260 -2.575"]}, "notes_on_the_results": {"doubts": ["The lowest form found isn't the same at every site, so a lower one may have been missed at some.", "The guest lies 0.79 Å off its site at the reference, and not every direction was tried at each site. "]}, "run_times": ["r²SCAN relaxation of the perfect crystal, in the DFT code (2 atoms): 15 s on 8 vCPUs (AMD EPYC).", "r²SCAN relaxation of a fault, with single points of it and of the perfect crystal, in the DFT code (10 atoms): 122 s on 16 vCPUs (AMD EPYC).", "a search of a guest's sites and forms on the learned potential PET-MAD (120 atoms): 62 s on 16 vCPUs (AMD EPYC).", "r²SCAN runs of the wide cell without a guest, in the DFT code, 2 runs (120 atoms): 155 to 317 s each on 16 vCPUs (AMD EPYC 9755, Intel Xeon).", "r²SCAN relaxation and single point of a guest at one site, in the DFT code, 12 runs (120 atoms): 1,644 to 6,190 s each on 16 vCPUs (AMD EPYC, AMD EPYC 9755, Intel Xeon, Intel Xeon 6975P-C, Intel Xeon Platinum 8375C).", "PBEsol search for the perfect crystal's volume, in the DFT code (2 atoms): 27 s on 8 vCPUs (Intel Xeon).", "PBEsol single points on r²SCAN's structures, in the DFT code, 3 runs (120 atoms): 1,101 to 1,653 s each on 16 vCPUs (Intel Xeon).", "RPBE search for the perfect crystal's volume, in the DFT code (2 atoms): 25 s on 8 vCPUs (Intel Xeon).", "RPBE single points on r²SCAN's structures, in the DFT code, 3 runs (120 atoms): 868 to 1,157 s each on 16 vCPUs (AMD EPYC 9755, Intel Xeon 6975P-C)."]}